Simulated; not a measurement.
{"formula": "TiVPt2", "space_group": "P4/mmm", "property": "magnetic ground state among collinear orders", "method": {"name": "r²SCAN", "program": "dft", "known_error": "On metals of V to Ni other than oxides and halides in our tests, it told rightly whether a magnet has a net moment or is an antiferromagnet in 82 of 96, made strong magnets' net moments 14% too large on average, and gave moments to 13 of 22 that have no magnetic order. Its competing phases and elements may have used any of our builds. Put on one zero, their energies agreed within 0.13 meV per atom in nine of ten, but about one magnetic run in fifty ended in another state."}, "notes": ["The moments are spins alone, and a site's is that within a sphere whose radius is about 0.4 of its atom's shortest bond.", "The values with spin–orbit coupling rest on a further run, with no atom moved and the spins started along c. All the others leave it out.", "Plain r²SCAN's moments in the antiferromagnetic metals that we tested were about right where the measured ones are large, but 1 to 2 μB too high where those are about 2 μB or less. Plain r²SCAN also gives moments, small or large, to many metals that have no magnetic order."], "caution": "Some of these results are doubtful; see the notes after them.", "values": {"magnetic_order": "antiferromagnetic", "kind_of_order_is_decided_in_this_method": true, "net_moment_μB_per_formula_unit": 0.0, "site_moments_μB": {"V": [1.8, -1.8]}, "with_spin_orbit": {"sizes_of_spin_moments_μB": {"V": 1.8}}, "without_it_on_the_same_k_points": {"sizes_of_spin_moments_μB": {"V": 1.8}}, "list_of_orders": [{"order": "the ground state's order (spins opposed in all of the V–V pairs at 3.88 Å and half at 3.92 Å)", "energy_meV_per_magnetic_atom": -90}, {"order": "spins opposed in none of the V–V pairs at 3.88 Å and half at 3.92 Å", "energy_meV_per_magnetic_atom": -81}, {"order": "spins opposed in all of the V–V pairs at 3.88 Å and all at 3.92 Å", "energy_meV_per_magnetic_atom": -45}, {"order": "spins opposed in all of the V–V pairs at 3.88 Å and none at 3.92 Å", "energy_meV_per_magnetic_atom": -3.9}, {"order": "parallel spins", "energy_meV_per_magnetic_atom": 0}]}, "structure": {"cell": {"a": 3.913, "c": 3.883}, "sites": [["Ti", "1a", 0, 0, 0], ["V", "1c", 0.5, 0.5, 0], ["Pt", "2e", 0, 0.5, 0.5]], "relaxed_in": "r²SCAN", "starting_structure": "a calculated one from the Alexandria database"}, "ground_state": {"method": "r²SCAN", "program": "dft", "energy_above_hull_meV_per_atom": 0}, "notes_on_the_results": {"notes": ["By their coarse meshes of k-points, the list's energies can be several meV off.", "Spins are opposed in all of the V–V pairs at 3.88 Å and in half at 3.91 Å. The spins form alternating (101) layers, 2.8 Å apart.", "This is the lowest state found from seven collinear starts. The list's distances and energies, per V, are from rougher runs with fewer k-points, on the structure relaxed from parallel spins. With the two compared states relaxed and with the full k-points, this state lies 90 meV per V below parallel spins. The list leaves out further states, from +6.6 up.", "In its magnetic order, a distortion strains the crystal by up to 0.3%, which is averaged out in the structure that is given."]}}